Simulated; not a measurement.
{"formula": "SrCaTeSe", "space_group": "R3m", "property": "relaxed structure and formation energy", "method": {"name": "r²SCAN+rVV10", "program": "dft", "known_error": "On compounds with a large volume per atom in our tests, it missed measured formation enthalpies by 0.06 eV per atom and volumes by 1.7% on average. Its competing phases and elements may have used any of our builds. Put on one zero, their energies agreed within 0.13 meV per atom in nine of ten, but about one magnetic run in fifty ended in another state."}, "notes": ["A learned potential took the relaxation's first steps, and DFT finished it. No distortion of lower symmetry was looked for, except any that an order of spins or orbitals brings, so the crystal may be unstable against one.", "The values with spin–orbit coupling rest on a further run, with no atom moved. All the others leave it out.", "The hull is built from a list of measured and predicted phases of these elements, in the same method. Most of those were relaxed by a learned potential and then loosely by DFT, which in a few left the potential's cell as it was.", "Our list of phases has no other structure of this formula, so none was compared.", "The gap in r²SCAN+rVV10 is typically 20 to 30% too narrow, by our tests.", "With spin–orbit coupling a gap in r²SCAN+rVV10 is usually too narrow, so it needn't be nearer the real one than the gap without."], "values": {"formation_energy_eV_per_atom": -2.146, "energy_above_hull_meV_per_atom": 42, "cohesive_energy_eV_per_atom": 4.49, "band_gap_eV": 2.0, "gap_is_direct": false, "least_direct_gap_eV": 2.8, "density_g_per_cm3": 4.46, "volume_Å3_per_atom": 31.13, "magnetic_order": "none", "formation_energy_with_spin_orbit_eV_per_atom": -2.141, "band_gap_with_spin_orbit_eV": 1.76, "least_direct_gap_with_spin_orbit_eV": 2.68, "dimensions_of_bonding": 3, "is_polar": true, "nearest_neighbours_Å": {"Ca–Se": 3.04, "Sr–Se": 3.13, "Ca–Te": 3.15}, "neighbours": {"Sr": "3 Se at 3.13 Å and 3 Te at 3.28 Å [SrSe₃Te₃ octahedron, angles 85 to 92°]", "Ca": "3 Se at 3.04 Å and 3 Te at 3.15 Å [CaSe₃Te₃ octahedron]", "Te": "3 Ca at 3.15 Å and 3 Sr at 3.28 Å", "Se": "3 Ca at 3.04 Å and 3 Sr at 3.13 Å"}, "lowest_mixture_of_other_formulas": [{"formula": "CaSe", "space_group": "Fm-3m", "share_of_atoms": 0.5, "formation_energy_eV_per_atom": -2.337, "structure_is_from": "the Materials Project"}, {"formula": "SrTe", "space_group": "Fm-3m", "share_of_atoms": 0.5, "formation_energy_eV_per_atom": -2.04, "structure_is_from": "the Materials Project"}], "energy_above_that_mixture_meV_per_atom": 42}, "structure": {"cell": {"a": 4.442, "c": 21.86}, "sites": [["Sr", "3a", 0, 0, 0], ["Ca", "3a", 0, 0, 0.4895], ["Te", "3a", 0, 0, 0.2401], ["Se", "3a", 0, 0, 0.7486]], "relaxed_in": "r²SCAN+rVV10", "before_relaxation": {"source": "a calculated one from the Alexandria database", "space_group": "R3m", "cell": {"a": 4.481, "c": 22.064}, "sites": [["Sr", "3a", 0, 0, 0], ["Ca", "3a", 0, 0, 0.4897], ["Te", "3a", 0, 0, 0.2401], ["Se", "3a", 0, 0, 0.7486]]}}, "notes_on_the_results": {"notes": ["Through its 3 Te and 3 Se, Sr shares edges with 6 Sr and 6 Ca, and corners with 6 Ca. Through its 3 Te and 3 Se, Ca shares edges with 6 Sr and 6 Ca, and corners with 6 Sr.", "The formation energy is relative to fcc Sr (ferromagnetic in r²SCAN+rVV10, unlike the real metal; the moments lower that metal by about 8 meV per Sr atom), fcc Ca, trigonal Te and trigonal Se.", "No moments survive from a start with parallel spins.", "The band gap is indirect, from Γ to the zone-boundary point k = (0, 0.5, 1). The least direct gap lies at the zone-boundary point k = (0, 0.5, 1). Here k is in the reciprocal axes of the conventional cell."]}, "run_times": {"relaxation_and_ground_state": ["The learned potential PET-MAD, first guess at the structure, which DFT may not use (4 atoms): 10 s on 4 vCPUs (Intel Xeon).", "r²SCAN+rVV10 single point, 3 runs (4 atoms): from 6 s (49 k-points) to 11 s (338 k-points) on 4 vCPUs (AMD EPYC), summing to 26 s.", "r²SCAN+rVV10 relaxation (4 atoms, 108 k-points, 5 steps): 9 s on 4 vCPUs (AMD EPYC).", "r²SCAN+rVV10 single point with band energies, 2 runs (4 atoms, 108 k-points): 7 s (bands at 8 k-points) and 11 s (bands at 69 k-points) on 4 vCPUs (AMD EPYC).", "r²SCAN+rVV10+SOC single point with band energies (4 atoms, 49 k-points, bands at 10 k-points): 12 s on 4 vCPUs (AMD EPYC).", "r²SCAN+rVV10+SOC single point with band energies (4 atoms, 49 k-points, with a search for the band edges over many further k-points): 9 s on 16 vCPUs (AMD EPYC).", "Together these used 7.4 vCPU-minutes."]}}